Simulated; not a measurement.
{"formula": "CaLaFeO4", "space_group": "I4mm", "property": "band gap and magnetic moments under pressure", "method": {"name": "r²SCAN+U (U = 2.5 eV on Fe), from cells of slightly less and more volume with the shape and atoms relaxed, at 0 K", "program": "dft", "known_error": "In our tests of r²SCAN on nine mostly stiff crystals without moments, the gap's dE/d ln V was on average 1.0 eV from the measured one and its dE/dP 7 meV per GPa, though a soft crystal's error per GPa can be many times that, and those tests say nothing of a magnet's slopes."}, "notes": ["The remaining notes are on the crystal's structure and ground state.", "In our tests on oxides, the gap in r²SCAN with a U missed measured ones by 0.5 eV on average, and was about as often too wide as too narrow.", "r²SCAN+U can choose the wrong magnetic order, or give one to a crystal that really has none."], "values": {"gap_slope_with_pressure_meV_per_GPa": -14.4, "gap_slope_with_log_volume_eV": 2.26, "least_direct_gap_slope_with_log_volume_eV": 2.2, "log_moment_slope_with_log_volume": 0.13, "hydrostatic_bulk_modulus_GPa": 156}, "structure": {"cell": {"a": 3.84, "c": 12.389}, "sites": [["Ca", "2a", 0, 0, 0], ["La", "2a", 0, 0, 0.2845], ["Fe", "2a", 0, 0, 0.6307], ["O", "2a", 0, 0, 0.4708], ["O", "2a", 0, 0, 0.8172], ["O", "4b", 0, 0.5, 0.144]], "relaxed_in": "r²SCAN+U (U = 2.5 eV on Fe)", "starting_structure": "a calculated one from the Alexandria database"}, "ground_state": {"method": "r²SCAN+U", "program": "dft", "energy_above_hull_meV_per_atom": 61, "band_gap_eV": 2.65, "magnetic_order": "antiferromagnetic"}, "notes_on_the_results": {"notes": ["With 2% less and more volume (steps of 0.02 in ln V), and the shape and atoms relaxed, in the same magnetic order, the pressure changes by +3.27 and −2.99 GPa, which is a bulk modulus of 156 GPa. Each 1% of volume changes a by 0.35% and c by 0.29%.", "The r²SCAN+U gap changes by −48 meV when squeezed and by +42 meV when stretched, so dE/d ln V is 2.26 eV and dE/dP is −14.4 meV per GPa.", "The least direct gap changes by −47 meV when squeezed and by +41 meV when stretched, so its dE/d ln V is 2.20 eV and its dE/dP is −14.1 meV per GPa.", "The integral of the spin density's size, which is 0.65 μB per atom, changes by −0.27% when squeezed and by +0.26% when stretched, so d ln m/d ln V is 0.13."]}, "run_times": {"this_property": ["r²SCAN+U relaxation in a fixed cell, 8 runs (14 atoms, 200 k-points, spin-polarised): from 14 s to 27 s (both of those: 4 steps) on 16 vCPUs (AMD EPYC), summing to 2.9 min.", "r²SCAN+U single point with band energies, 3 runs (14 atoms, 200 k-points, spin-polarised): from 17 s to 19 s (both of those: bands at 49 k-points) on 16 vCPUs (AMD EPYC), summing to 54 s.", "Together these used 61 vCPU-minutes."]}}